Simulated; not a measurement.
{"reaction": "Hf(NMe2)2(OH)2 → Hf(NMe2)(OH)2 + NMe2", "what": "Loss of NMe2 from bis(dimethylamido)dihydroxohafnium as a radical, in the gas", "ligands": {"NMe2": "dimethylamido", "OH": "hydroxo"}, "about": "Each species is calculated as one uncharged molecule in vacuum, in its lowest form found, whatever its form in a real solid, liquid or vapour. Molecules are chosen to fill series, and some have never been made.", "series": ["Loss of NMe2 from M(NMe2)2(OH)2 as a radical, in the gas", "Loss of X from Hf(OH)2X2 as a radical, in the gas", "Loss of NMe2 from Hf(NMe2)2Z2 as a radical, in the gas", "Loss of NMe2 from Hf(NMe2)ₙ(OH)₄₋ₙ as a radical, in the gas"], "method": {"program": "The DFT code, in Gaussian basis sets, with all electrons and scalar relativity (X2C).", "structures": "Shapes, conformers and spins were searched with the learned potential OrbMol-v2. The lowest few of each spin were then relaxed in PBE0-D3(BJ), which also gave the harmonic vibrations. That used x2c-TZVPPall on C and H, and the energies' basis on other atoms.", "energies": "Single points on those structures, each with a search for lower electronic states, in x2c-TZVPPall (quadruple zeta from K on) with added diffuse functions, and with no counterpoise correction. Open shells are unrestricted, and so is a singlet where that lowers it. Each species has the spin that is lowest in ωB97M-V, which is the main method. ωB97M(2) is a double hybrid. Its second-order term can fail badly for a partly filled d shell, above all in the first row.", "CCSD(T)": "On restricted Hartree–Fock orbitals, in x2c-TZVPPall, plus MP2's change on going to x2c-QZVPPall with added diffuse functions. Hf to Hg instead have cc-pwCVTZ-PP and cc-pwCVQZ-PP, with core potentials. The valence is correlated, with any shells just under it, and the rest is frozen. It isn't extrapolated to a complete basis.", "thermal_terms": "An ideal gas at 1 bar, of rigid rotors with PBE0-D3(BJ)'s unscaled harmonic vibrations. The entropy of modes under about 100 cm⁻¹ is damped by Grimme's formula. Only one conformer counts, so entropies and free energies of floppy molecules are rough. All the methods share these terms, and the spin–orbit shift.", "charges_and_bond_orders": "Intrinsic charges and spin populations come from the DFT code's own form of intrinsic atomic orbitals, and bond orders are Wiberg–Mayer indices in similar orbitals.", "spin_orbit_coupling": "Its shift is that of self-consistent two-component PBE0, in a triple-zeta basis with spin–orbit core potentials on heavy atoms. A light degenerate radical has its first-order lowering instead, and a free F, Cl or Br atom has its hydride's shift plus that lowering (an atom's from the DFT code's built-in PBE atom)."}, "check_against_measurements": "This reaction counts as unchecked, as the check had too few cases like it. On 30 measured transition metals' bond enthalpies (nearly all to F, Cl or methyl, and none of them to Zr or Hf), ωB97M-V is off by a mean of 18 kJ/mol (4.8%), and passes the marks that were set beforehand.", "check_of_the_search": "Of 139 random reactions that were searched again, with 2.5 times the effort and other random starts, 0 of 263 species and 2 of 32 saddles came out over 4 kJ/mol lower. The largest fall in a barrier was 41 kJ/mol (13%). The reaction enthalpies moved by a mean of 0.1 kJ/mol (0.04%). That leaves out 1 whose repeat hadn't ended.", "products_less_reactants": {"enthalpy_at_298_K_kJ_per_mol": {"ωB97M-V": 376.2, "PBE0-D3(BJ)": 358.1, "r²SCAN-D4": 347.9, "ωB97M(2)": 379.5, "CCSD(T)": 380.6}, "agreement": "The 5 values agree on its sign. They span 33 kJ/mol, or 9% of ωB97M-V's.", "its_parts_kJ_per_mol": {"ωB97M-V electronic energy": 385.4, "spin–orbit shift": 0.3, "PBE0-D3(BJ) zero-point energy": -10.3, "heating to 298 K": 0.8}, "PBE0-D3(BJ)_entropy_at_298_K_J_per_mol_K": 176, "ωB97M-V_Gibbs_energy_at_1_bar_kJ_per_mol": {"298 K": 324, "500 K": 287, "700 K": 252}, "D3(BJ)_dispersion's_part_of_PBE0's_value_kJ_per_mol": 14.9}, "the_broken_bond_in_PBE0-D3(BJ)": {"ligand": "NMe2", "distances_Å": {"Hf–N": 2.031}, "bond_order": 0.94, "relaxed_force_constant_N_per_m": 309, "ligand's_intrinsic_charge_e": -0.36, "ligand's_Bader_charge_e": -0.6, "electronic_energy_to_part_the_unrelaxed_fragments_kJ_per_mol": 396, "their_relaxation_afterwards_kJ_per_mol": {"the rest": -29, "the ligand": -1}}, "ceilings_on_the_rate": {"method": "A rough ceiling, as no path was searched: the equilibrium constant, times the rate at which the two products would rejoin if every collision of hard spheres 5 Å across did so, and at most kT/h. A barrier to rejoining, a change of spin or the need to line up makes the real rate lower, perhaps by powers of ten. It's the forward rate alone, in the high-pressure limit, so a small molecule at a reactor's pressure can be far slower, and a surface far faster. The rates aren't checked against measurements, and an error of 10 kJ/mol changes one 8-fold at 300 °C. The methods share their entropies, whose error can be tenfold too, and isn't in the spread.", "200 °C": {"log10_of_the_rate_per_s": {"ωB97M-V": -22.5, "PBE0-D3(BJ)": -20.5, "r²SCAN-D4": -19.3, "ωB97M(2)": -22.8, "CCSD(T)": -22.9}, "spread_across_methods_in_powers_of_ten": 3.6, "in_ωB97M-V": {"set_by": "the products' parting", "ΔH_kJ_per_mol": 374, "log10_of_the_prefactor_of_exp(−ΔH/RT)_per_s": 18.9}}, "300 °C": {"log10_of_the_rate_per_s": {"ωB97M-V": -15.3, "PBE0-D3(BJ)": -13.6, "r²SCAN-D4": -12.7, "ωB97M(2)": -15.6, "CCSD(T)": -15.7}, "spread_across_methods_in_powers_of_ten": 3.0, "in_ωB97M-V": {"set_by": "the products' parting", "ΔH_kJ_per_mol": 373, "log10_of_the_prefactor_of_exp(−ΔH/RT)_per_s": 18.8}}, "400 °C": {"log10_of_the_rate_per_s": {"ωB97M-V": -10.2, "PBE0-D3(BJ)": -8.8, "r²SCAN-D4": -8.0, "ωB97M(2)": -10.5, "CCSD(T)": -10.5}, "spread_across_methods_in_powers_of_ten": 2.5, "in_ωB97M-V": {"set_by": "the products' parting", "ΔH_kJ_per_mol": 372, "log10_of_the_prefactor_of_exp(−ΔH/RT)_per_s": 18.7}}}, "species": [{"species": "Hf(NMe2)2(OH)2", "name": "bis(dimethylamido)dihydroxohafnium", "formula": "C4H14HfN2O2", "spin": "singlet", "starts_relaxed": {"by the learned potential": 32, "by DFT, until clearly higher": 1}, "in_PBE0-D3(BJ)": {"bonds_to_the_centre": [{"ligand": "NMe2", "count": 2, "distances_Å": {"Hf–N": 2.031}, "bond_order": 0.94, "relaxed_force_constant_N_per_m": 309, "ligand's_intrinsic_charge_e": -0.36}, {"ligand": "OH", "count": 2, "distances_Å": {"Hf–O": 1.936}, "bond_order": 0.99, "relaxed_force_constant_N_per_m": 316, "ligand's_intrinsic_charge_e": -0.41}], "angles_degrees": {"N–Hf–N": [106], "N–Hf–O": [105, 106, 114], "O–Hf–O": [112]}, "centre's_charge_e": {"intrinsic": 1.53, "Bader": 2.58}, "dipole_moment_D": 0.25, "highest_filled_level_eV": -5.83, "orbital_gap_eV": 5.46, "zero_point_energy_kJ_per_mol": 491.8, "entropy_at_298_K_J_per_mol_K": 524, "strongest_harmonic_infrared_bands_[cm⁻¹,km/mol]": [[362, 190], [992, 202], [2968, 463], [3000, 213], [4014, 324]], "atoms_Å": "Hf 0.000 0.000 0.000; C -1.677 -2.172 -1.469; N -0.414 -1.495 -1.311; C 0.582 -1.983 -2.234; H -2.095 -2.028 -2.476; H -1.574 -3.256 -1.315; H -2.408 -1.803 -0.747; H 0.758 -3.061 -2.105; H 1.539 -1.477 -2.082; H 0.284 -1.825 -3.280; C 2.932 0.455 0.967; N 1.816 -0.441 0.793; C 2.104 -1.768 1.283; H 3.827 0.089 0.443; H 2.697 1.446 0.572; H 3.204 0.570 2.026; H 1.256 -2.440 1.120; H 2.327 -1.769 2.360; H 2.972 -2.208 0.770; O -1.445 -0.033 1.288; H -1.733 -0.014 2.194; O 0.206 1.735 -0.834; H 0.081 2.292 -1.595"}}, {"species": "Hf(NMe2)(OH)2", "name": "(dimethylamido)dihydroxohafnium", "formula": "C2H8HfNO2", "spin": "doublet", "⟨S²⟩_in_ωB97M-V": 0.752, "starts_relaxed": {"by the learned potential": 32, "by DFT, until clearly higher": 1}, "in_PBE0-D3(BJ)": {"bonds_to_the_centre": [{"ligand": "NMe2", "count": 1, "distances_Å": {"Hf–N": 2.011}, "bond_order": 1.04, "relaxed_force_constant_N_per_m": 325, "ligand's_intrinsic_charge_e": -0.31}, {"ligand": "OH", "count": 2, "distances_Å": {"Hf–O": 1.922}, "bond_order": 1.03, "relaxed_force_constant_N_per_m": 348, "ligand's_intrinsic_charge_e": -0.4}], "angles_degrees": {"N–Hf–O": [115], "O–Hf–O": [131]}, "centre's_charge_e": {"intrinsic": 1.11, "Bader": 2.01}, "centre's_intrinsic_spin_population": 1.04, "dipole_moment_D": 0.9, "highest_filled_level_eV": -4.37, "orbital_gap_eV": 3.12, "zero_point_energy_kJ_per_mol": 278.8, "entropy_at_298_K_J_per_mol_K": 421, "strongest_harmonic_infrared_bands_[cm⁻¹,km/mol]": [[274, 132], [281, 186], [668, 140], [2982, 198], [4026, 384]], "atoms_Å": "Hf 0.000 0.000 0.000; C -1.128 -1.960 -2.064; N -0.669 -0.618 -1.793; C -0.747 0.227 -2.962; H -0.529 -2.438 -2.851; H -1.062 -2.584 -1.170; H -2.175 -1.966 -2.399; H -0.395 1.237 -2.737; H -1.778 0.306 -3.331; H -0.132 -0.166 -3.783; O 0.544 1.843 0.061; H 0.883 2.640 0.453; O -0.011 -1.352 1.367; H 0.120 -1.714 2.236"}}, {"species": "NMe2", "name": "dimethylaminyl radical", "formula": "C2H6N", "smiles": "C[N]C", "spin": "doublet", "⟨S²⟩_in_ωB97M-V": 0.754}], "run_times": ["search over shapes, conformers and spins, with the learned potential OrbMol-v2, 3 runs (9 to 23 atoms): 11 to 187 s each on 4 vCPUs (AMD EPYC).", "PBE0-D3(BJ) relaxations and vibrations, in the DFT code, 2 runs (14 to 23 atoms): 412 to 477 s each on 8 vCPUs (AMD EPYC).", "single points in four functionals, with PBE0's charges and bond orders, in the DFT code, 2 runs (14 to 23 atoms): 230 to 260 s each on 8 vCPUs (AMD EPYC).", "PBE0-D3(BJ) relaxations and vibrations, in the DFT code (9 atoms): 16 s on 4 vCPUs (AMD EPYC).", "single points in four functionals, with PBE0's charges and bond orders, in the DFT code (9 atoms): 31 s on 4 vCPUs (AMD EPYC).", "PBE0 single points without and with spin–orbit coupling, in the DFT code (23 atoms): 23 s on 8 vCPUs (AMD EPYC).", "CCSD(T) in a triple-zeta basis, and MP2 in a quadruple-zeta one, in the DFT code (23 atoms): 27 s on one H200.", "PBE0 single points without and with spin–orbit coupling, in the DFT code, 2 runs (9 to 14 atoms): 23 to 81 s each on 4 vCPUs (AMD EPYC).", "CCSD(T) in a triple-zeta basis, and MP2 in a quadruple-zeta one, in the DFT code (14 atoms): 1,417 s on 16 vCPUs (AMD EPYC).", "CCSD(T) in a triple-zeta basis, and MP2 in a quadruple-zeta one, in the DFT code (9 atoms): 28 s on 8 vCPUs (AMD EPYC).", "PBE0-D3(BJ) single points of the two unrelaxed fragments, in the DFT code (14 atoms): 12 s on 8 vCPUs (AMD EPYC)."]}